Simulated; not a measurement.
{"subject": "A step of wet etching: the Si–C bond of SiF₃–CH₂Si(OH)₃, attacked in water by OH⁻, with 3 further water molecules", "context": "The cluster is a free molecule that stands for one site of SiC or SiCO, with no lattice to hold it. The etchant is met in TMAH, KOH and ammonia baths. Clusters and etchants are crossed systematically, so this needn't be a workable etch, and one step's rate isn't a film's etch rate.", "cluster_smiles": "O[Si](O)(O)[CH2:2][Si:1](F)(F)F", "etchant_smiles": "[OH-:3]", "numbered_atoms": "1 is the centre, 2 leaves it, and 3 or an atom like it attacks. Protons on N, O, S and halogens are free to move, so the names are of the starting forms.", "total_charge": -1, "method": {"search": "A learned potential (OrbMol-v2), with a correction for the solvent that we fitted to DFT, searched at random for the complexes, intermediates and saddles, with protons passing directly or by way of the other molecules. It kept only paths on which the named etchant breaks the named bond, though a water may bind the centre too, and which leave the cluster's other bonds whole. So an attack by another of the molecules, on another bond or on a capping group may be faster. Most of that search ran on a quicker network that we taught to copy the potential, which then refined the lowest. All structures are closed shells, so no path by way of radicals, or of the solid's own electrons and holes, was searched.", "structures_and_vibrations": "B3LYP-D4 in PySCF, in a C-PCM continuum of water with SMD's radii (but at least 2 Å for metals), then converged the lowest candidates, followed each saddle downhill to both its ends by relaxations in short steps, and gave the vibrations, by differences of its forces. Its basis is def2-SVP on H to F, and def2-TZVP on heavier atoms without the main groups' f functions, with diffuse functions on N, chalcogens and halogens. Every structure, vibration and energy here is from DFT or beyond. ", "energies": "Final energies are single points by PySCF, in the def2-TZVPD basis with density fitting, in SMD's continuum of water at 25 °C, with SMD18's radii for Br and I and at least 2 Å for each metal. Elements past Kr have def2's scalar-relativistic core potentials, and there is no other relativity, no spin–orbit coupling and no counterpoise correction. The second continuum is C-PCM, with 1.2 times the van der Waals radii (1.32 Å for H, and at least 2.4 Å for metals) and no surface tensions. The values in a vacuum are on the same structures. There most ions with two or more negative charges don't bind their last electrons, which only the basis holds in. CCSD(T) is a composite estimate of its basis limit in a vacuum, with ωB97M-V's solvation energy added: Hartree–Fock in quadruple zeta, MP2's correlation extrapolated from triple and quadruple zeta (both by PySCF), and Psi4's DLPNO-CCSD(T) less its local MP2 in triple zeta, with its normal cut-offs, but for a tight one on pairs and looser ones on triples. The bases are jun-cc-pV(n+d)Z for H, B to F and Al to Cl, cc-pwCVnZ for the d block, and aug-cc-pwCVnZ less its highest diffuse shell for the heavier p block, with core potentials from Cu on. The d block's outer cores and the heavier p block's d shells are correlated, and other cores are frozen. On 14 small reactions of ours, the local approximation was 0.014 eV (0.6% of their mean size) from canonical CCSD(T) on average, and at most 0.04 eV (3%), and bound every complex a little too weakly.", "charges_and_bond_orders": "Charges, Wiberg's bond orders (both in intrinsic atomic orbitals) and frontier levels are ωB97M-V's in SMD. Atoms are numbered by their lines in that point's own structure, and angles are in degrees.", "free_energies": "A free energy adds to each method's energy the zero-point and thermal terms of a rigid rotor and harmonic oscillator, with Grimme's free-rotor entropy for soft modes, at 1 mol/L. Each state is the lowest arrangement that was found for it, with no symmetry number or entropy of conformers, so values are for one bond. Changes of conformer and of hydrogen bonds, the moves of protons away from an intermediate's centre or within the reactants' and products' complexes, and a metal's uptake of water are all taken to be fast.", "barriers_and_rates": "The barrier is the largest rise in free energy along the path, from the separate reactants, their complex, or any intermediate that is reached before that rise's top. B3LYP-D4, with estimated thermal terms, judges which minima off the path are so reached. But where such a minimum seemed deep enough to raise the barrier, and its way in lay within about 30 kJ/mol of that top, ωB97M-V at 25 °C settles it for all methods. Every method's barrier is along the path that is lowest by ωB97M-V, which needn't be its own lowest. Rates are Eyring's, with no tunnelling or recrossing. The continuum is that of pure water at 25 °C at every temperature, which is a rough stand-in for a hot or concentrated bath, and its own entropy is counted in the energy. Bringing molecules together costs a gas's entropy here, so a barrier from the separate reactants probably grows too fast with temperature, by roughly 15 kJ/mol in 100 K, and these rates give no reliable activation energy."}, "known_errors": "These calculations missed their check against measurements, in every method. On 31 measured rates of molecules in water, ωB97M-V's barriers are 13 kJ/mol (17%) off on average, which is over a hundredfold in rate. It orders 49 of 53 clearly different pairs of molecules' rates rightly, but its differences are about as far off as the measured ones are large. Against 19 etch rates of Si, Ge and their compounds, each taken as one site's barrier, it's 27 kJ/mol (30%) off, and orders only 16 of 21 clear pairs rightly, so it doesn't predict selectivities. Its 22 activation energies are 30 kJ/mol (51%) too low on average. No molecule tested an oxidation, fluoride's attack on Si, or any bond of Si or Ge but Si–O, and nothing tested HfO₂, ZrO₂, a low-k film or any III–V compound but AlN. Water's own path also runs in such a bath, so a barrier above water's doesn't mean that this etchant slows the step. In our own tests, three new searches in place of the one, with an earlier and less thorough way of following them up, moved 102 barriers by 4 kJ/mol (6%) on average, 13 of them by over 10, and by at most 26. Converging and vibrating the structures again in a triple-zeta basis on every atom moved 21 smaller cases' barriers by 1.2 kJ/mol (1.4%) on average, and by at most 4. The forces leave out the grid's response. Adding it, on a finer grid, moved 34 structures' free energies by 0.3 kJ/mol on average (0.4% of a typical barrier), and by at most 3.", "separate_reactants": {"about": "The zero of every level is the cluster alone at 1 mol/L, and the etchant together with its waters at 1 mol/L, each in the continuum.", "cluster": {"centre": "Si6", "centre's_charge": 2.04, "centre's_neighbours": [{"atoms": "Si6–C5", "group": "CH₂(Si), which leaves", "length_ang": 1.814, "bond_order": 0.82, "charge": -1.23}, {"atoms": "Si6–F7", "group": "F", "length_ang": 1.598, "bond_order": 0.65, "charge": -0.57, "hydrogen_bonds_accepted": 0, "angle_from_the_leaving_atom": 113}, {"atoms": "Si6–F8", "group": "F", "length_ang": 1.598, "bond_order": 0.66, "charge": -0.57, "hydrogen_bonds_accepted": 0, "angle_from_the_leaving_atom": 113}, {"atoms": "Si6–F9", "group": "F", "length_ang": 1.597, "bond_order": 0.66, "charge": -0.57, "hydrogen_bonds_accepted": 0, "angle_from_the_leaving_atom": 114}], "highest_filled_eV": -11.452, "lowest_empty_eV": 0.594}, "etchant_with_its_waters": {"molecules": "OH⁻ + 3 H₂O", "highest_filled_eV": -9.85}}, "mechanism": "associative: the centre takes a new group, and the bond breaks afterwards", "lowest_path_found": [{"point": "the reactants' complex", "molecules": "Si₂CH₄O₃F₃⁻ + 4 H₂O", "free_energy_at_25_C_kJ_per_mol": {"ωB97M-V": -13.2, "PBE0-D3(BJ)": -14.8, "r²SCAN-D4": -19.1, "LC-ωPBE-D3(BJ)": -7.5, "ωB97M-V in C-PCM": -16.7}, "energy_without_thermal_terms_by_ωB97M-V_kJ_per_mol": -89.9, "centre": "Si6", "centre's_charge": 2.02, "centre's_neighbours": [{"atoms": "Si6–C5", "group": "CH₂(Si), which leaves", "length_ang": 1.806, "bond_order": 0.86, "charge": -1.23}, {"atoms": "Si6–F7", "group": "F", "length_ang": 1.604, "bond_order": 0.65, "charge": -0.58, "hydrogen_bonds_accepted": 0, "angle_from_the_leaving_atom": 115}, {"atoms": "Si6–F8", "group": "F", "length_ang": 1.602, "bond_order": 0.64, "charge": -0.58, "hydrogen_bonds_accepted": 0, "angle_from_the_leaving_atom": 114}, {"atoms": "Si6–F9", "group": "F", "length_ang": 1.601, "bond_order": 0.65, "charge": -0.57, "hydrogen_bonds_accepted": 0, "angle_from_the_leaving_atom": 114}]}, {"point": "saddle 1", "what": "Between the two ends of its descents, Si6–O10 forms, Si6–O13 forms and H19 moves from O10 to O1.", "unstable_mode_per_cm": "101i", "that_mode_mostly_changes": ["Si6–O10"], "free_energy_at_25_C_kJ_per_mol": {"ωB97M-V": 36.4, "PBE0-D3(BJ)": 42.7, "r²SCAN-D4": 34.8, "LC-ωPBE-D3(BJ)": 44.9, "ωB97M-V in C-PCM": 30.4}, "energy_without_thermal_terms_by_ωB97M-V_kJ_per_mol": -46.7, "centre": "Si6", "centre's_charge": 1.91, "centre's_neighbours": [{"atoms": "Si6–C5", "group": "CH₂(Si), which leaves", "length_ang": 1.873, "bond_order": 0.79, "charge": -1.17}, {"atoms": "Si6–F7", "group": "F", "length_ang": 1.646, "bond_order": 0.59, "charge": -0.6, "hydrogen_bonds_accepted": 0, "angle_from_the_leaving_atom": 152}, {"atoms": "Si6–F8", "group": "F", "length_ang": 1.643, "bond_order": 0.58, "charge": -0.61, "hydrogen_bonds_accepted": 0, "angle_from_the_leaving_atom": 106}, {"atoms": "Si6–F9", "group": "F", "length_ang": 1.666, "bond_order": 0.55, "charge": -0.63, "hydrogen_bonds_accepted": 0, "angle_from_the_leaving_atom": 98}, {"atoms": "Si6–O10", "group": "OH₂", "length_ang": 2.642, "bond_order": 0.12, "charge": -0.81, "hydrogen_bonds_accepted": 0, "angle_from_the_leaving_atom": 83}, {"atoms": "Si6–O13", "group": "OH₂", "length_ang": 2.04, "bond_order": 0.32, "charge": -0.71, "hydrogen_bonds_accepted": 0, "angle_from_the_leaving_atom": 87}]}, {"point": "intermediate 1", "what": "an adduct", "molecules": "Si₂CH₈O₅F₃⁻ + 2 H₂O", "free_energy_at_25_C_kJ_per_mol": {"ωB97M-V": -21.5, "PBE0-D3(BJ)": -7.9, "r²SCAN-D4": -17.2, "LC-ωPBE-D3(BJ)": -14.8, "ωB97M-V in C-PCM": -26.6}, "energy_without_thermal_terms_by_ωB97M-V_kJ_per_mol": -112.3, "centre": "Si6", "centre's_charge": 1.85, "centre's_neighbours": [{"atoms": "Si6–C5", "group": "CH₂(Si), which leaves", "length_ang": 1.93, "bond_order": 0.68, "charge": -1.18}, {"atoms": "Si6–F7", "group": "F", "length_ang": 1.721, "bond_order": 0.49, "charge": -0.64, "hydrogen_bonds_accepted": 1, "angle_from_the_leaving_atom": 97}, {"atoms": "Si6–F8", "group": "F", "length_ang": 1.715, "bond_order": 0.5, "charge": -0.66, "hydrogen_bonds_accepted": 0, "angle_from_the_leaving_atom": 93}, {"atoms": "Si6–F9", "group": "F", "length_ang": 1.718, "bond_order": 0.51, "charge": -0.65, "hydrogen_bonds_accepted": 0, "angle_from_the_leaving_atom": 172}, {"atoms": "Si6–O10", "group": "OH", "length_ang": 1.785, "bond_order": 0.53, "charge": -0.87, "hydrogen_bonds_accepted": 2, "angle_from_the_leaving_atom": 90}, {"atoms": "Si6–O13", "group": "OH₂", "length_ang": 2.019, "bond_order": 0.33, "charge": -0.7, "hydrogen_bonds_accepted": 0, "angle_from_the_leaving_atom": 90}]}, {"point": "saddle 2", "what": "Between the two ends of its descents, Si6–C5 breaks and H23 moves from O12 to C5.", "unstable_mode_per_cm": "1442i", "that_mode_mostly_changes": ["C5–H23", "O12–H23"], "free_energy_at_25_C_kJ_per_mol": {"ωB97M-V": 74.6, "PBE0-D3(BJ)": 77.1, "r²SCAN-D4": 62.9, "LC-ωPBE-D3(BJ)": 77.9, "ωB97M-V in C-PCM": 71.0}, "energy_without_thermal_terms_by_ωB97M-V_kJ_per_mol": -3.3, "centre": "Si6", "centre's_charge": 1.94, "centre's_neighbours": [{"atoms": "Si6–C5", "group": "CH₂(Si), which leaves", "length_ang": 2.16, "bond_order": 0.36, "charge": -1.17}, {"atoms": "Si6–F7", "group": "F", "length_ang": 1.715, "bond_order": 0.49, "charge": -0.61, "hydrogen_bonds_accepted": 1, "angle_from_the_leaving_atom": 88}, {"atoms": "Si6–F8", "group": "F", "length_ang": 1.677, "bond_order": 0.54, "charge": -0.63, "hydrogen_bonds_accepted": 0, "angle_from_the_leaving_atom": 172}, {"atoms": "Si6–F9", "group": "F", "length_ang": 1.674, "bond_order": 0.54, "charge": -0.63, "hydrogen_bonds_accepted": 0, "angle_from_the_leaving_atom": 92}, {"atoms": "Si6–O12", "group": "OH₂", "length_ang": 1.901, "bond_order": 0.39, "charge": -0.81, "hydrogen_bonds_accepted": 0, "angle_from_the_leaving_atom": 78}, {"atoms": "Si6–O13", "group": "OH", "length_ang": 1.738, "bond_order": 0.59, "charge": -0.9, "hydrogen_bonds_accepted": 1, "angle_from_the_leaving_atom": 88}], "other_changing_bonds": [{"atoms": "C5–H23", "length_ang": 1.438, "bond_order": 0.36}, {"atoms": "O12–H23", "length_ang": 1.204, "bond_order": 0.41}]}, {"point": "the products' complex", "molecules": "SiH₂O₂F₃⁻ + SiCH₆O₃ + 2 H₂O", "free_energy_at_25_C_kJ_per_mol": {"ωB97M-V": -157.6, "PBE0-D3(BJ)": -146.8, "r²SCAN-D4": -159.1, "LC-ωPBE-D3(BJ)": -149.4, "ωB97M-V in C-PCM": -171.5}, "energy_without_thermal_terms_by_ωB97M-V_kJ_per_mol": -243.1, "centre": "Si6", "centre's_charge": 2.0, "centre's_neighbours": [{"atoms": "Si6–C5", "group": "CH₃(Si), which leaves", "length_ang": 4.521, "bond_order": 0, "charge": -0.94}, {"atoms": "Si6–F7", "group": "F", "length_ang": 1.712, "bond_order": 0.5, "charge": -0.66, "hydrogen_bonds_accepted": 0}, {"atoms": "Si6–F8", "group": "F", "length_ang": 1.687, "bond_order": 0.51, "charge": -0.65, "hydrogen_bonds_accepted": 0}, {"atoms": "Si6–F9", "group": "F", "length_ang": 1.641, "bond_order": 0.59, "charge": -0.6, "hydrogen_bonds_accepted": 0}, {"atoms": "Si6–O10", "group": "OH", "length_ang": 1.678, "bond_order": 0.68, "charge": -0.89, "hydrogen_bonds_accepted": 1}, {"atoms": "Si6–O13", "group": "OH", "length_ang": 1.68, "bond_order": 0.67, "charge": -0.89, "hydrogen_bonds_accepted": 1}], "imaginary_modes_counted_as_real_per_cm": ["14i"]}], "barrier": {"at_25_C_kJ_per_mol": {"ωB97M-V": 140.9, "PBE0-D3(BJ)": 137.3, "r²SCAN-D4": 127.4, "LC-ωPBE-D3(BJ)": 139.2, "ωB97M-V in C-PCM": 145.1}, "range_over_the_methods_kJ_per_mol": 17.7, "that_range_as_percent_of_ωB97M-V's_barrier": 13, "by_ωB97M-V_it_runs": "from intermediate 2, a side well that is reached more easily than that top, to saddle 2", "its_parts_by_ωB97M-V_kJ_per_mol": {"energy_in_a_vacuum": 168.3, "the_continuum": -16.8, "zero_point_energy": -13.1, "thermal_enthalpy": -2.0, "minus_T_times_entropy": 4.5}, "the_same_rise_by_the_structures'_B3LYP-D4_kJ_per_mol": 162.7}, "rates": [{"celsius": 25, "barrier_by_ωB97M-V_kJ_per_mol": 140.9, "log10_of_the_rate_per_second_with_1_mol_per_L_of_etchant": {"ωB97M-V": -11.9, "PBE0-D3(BJ)": -11.3, "r²SCAN-D4": -9.5, "LC-ωPBE-D3(BJ)": -11.6, "ωB97M-V in C-PCM": -12.6}, "log10_of_the_dilute_rate_constant_from_the_separate_reactants_by_ωB97M-V_L_per_mol_s": -0.3}, {"celsius": 80, "barrier_by_ωB97M-V_kJ_per_mol": 141.4, "log10_of_the_rate_per_second_with_1_mol_per_L_of_etchant": {"ωB97M-V": -8.1, "PBE0-D3(BJ)": -7.5, "r²SCAN-D4": -6.1, "LC-ωPBE-D3(BJ)": -7.8, "ωB97M-V in C-PCM": -8.7}}], "another_path": {"mechanism": "associative: the centre takes a new group, and the bond breaks afterwards", "points": ["the reactants' complex", {"point": "saddle 3", "what": "Between the two ends of its descents, Si6–O12 forms and H16 moves from O12 to O4.", "unstable_mode_per_cm": "163i", "that_mode_mostly_changes": ["Si6–O12"], "free_energy_at_25_C_kJ_per_mol": {"ωB97M-V": -8.3, "PBE0-D3(BJ)": -6.2, "r²SCAN-D4": -11.9, "LC-ωPBE-D3(BJ)": -2.2, "ωB97M-V in C-PCM": -13.2}, "energy_without_thermal_terms_by_ωB97M-V_kJ_per_mol": -85.9, "centre": "Si6", "centre's_charge": 1.96, "centre's_neighbours": [{"atoms": "Si6–C5", "group": "CH₂(Si), which leaves", "length_ang": 1.835, "bond_order": 0.83, "charge": -1.21}, {"atoms": "Si6–F7", "group": "F", "length_ang": 1.614, "bond_order": 0.64, "charge": -0.58, "hydrogen_bonds_accepted": 0, "angle_from_the_leaving_atom": 121}, {"atoms": "Si6–F8", "group": "F", "length_ang": 1.619, "bond_order": 0.62, "charge": -0.58, "hydrogen_bonds_accepted": 0, "angle_from_the_leaving_atom": 121}, {"atoms": "Si6–F9", "group": "F", "length_ang": 1.645, "bond_order": 0.59, "charge": -0.61, "hydrogen_bonds_accepted": 0, "angle_from_the_leaving_atom": 103}, {"atoms": "Si6–O12", "group": "OH₂", "length_ang": 2.285, "bond_order": 0.22, "charge": -0.76, "hydrogen_bonds_accepted": 0, "angle_from_the_leaving_atom": 85}], "other_imaginary_modes_counted_as_real_per_cm": ["47i"]}, {"point": "intermediate 2", "what": "an adduct", "molecules": "Si₂CH₆O₄F₃⁻ + 3 H₂O", "free_energy_at_25_C_kJ_per_mol": {"ωB97M-V": -66.2, "PBE0-D3(BJ)": -60.3, "r²SCAN-D4": -64.5, "LC-ωPBE-D3(BJ)": -61.3, "ωB97M-V in C-PCM": -74.1}, "energy_without_thermal_terms_by_ωB97M-V_kJ_per_mol": -154.8, "centre": "Si6", "centre's_charge": 1.91, "centre's_neighbours": [{"atoms": "Si6–C5", "group": "CH₂(Si), which leaves", "length_ang": 1.873, "bond_order": 0.74, "charge": -1.19}, {"atoms": "Si6–F7", "group": "F", "length_ang": 1.709, "bond_order": 0.49, "charge": -0.66, "hydrogen_bonds_accepted": 0, "angle_from_the_leaving_atom": 93}, {"atoms": "Si6–F8", "group": "F", "length_ang": 1.772, "bond_order": 0.44, "charge": -0.64, "hydrogen_bonds_accepted": 1, "angle_from_the_leaving_atom": 92}, {"atoms": "Si6–F9", "group": "F", "length_ang": 1.648, "bond_order": 0.59, "charge": -0.6, "hydrogen_bonds_accepted": 0, "angle_from_the_leaving_atom": 118}, {"atoms": "Si6–O13", "group": "OH", "length_ang": 1.686, "bond_order": 0.69, "charge": -0.88, "hydrogen_bonds_accepted": 1, "angle_from_the_leaving_atom": 124}]}, {"point": "saddle 4", "what": "Between the two ends of its descents, Si6–O12 forms, Si6–C5 breaks and H23 moves from O12 to C5.", "unstable_mode_per_cm": "1444i", "that_mode_mostly_changes": ["C5–H23", "O12–H23"], "free_energy_at_25_C_kJ_per_mol": {"ωB97M-V": 75.9, "PBE0-D3(BJ)": 78.4, "r²SCAN-D4": 64.2, "LC-ωPBE-D3(BJ)": 79.1, "ωB97M-V in C-PCM": 72.7}, "energy_without_thermal_terms_by_ωB97M-V_kJ_per_mol": -2.7, "centre": "Si6", "centre's_charge": 1.94, "centre's_neighbours": [{"atoms": "Si6–C5", "group": "CH₂(Si), which leaves", "length_ang": 2.156, "bond_order": 0.36, "charge": -1.17}, {"atoms": "Si6–F7", "group": "F", "length_ang": 1.724, "bond_order": 0.49, "charge": -0.61, "hydrogen_bonds_accepted": 1, "angle_from_the_leaving_atom": 88}, {"atoms": "Si6–F8", "group": "F", "length_ang": 1.676, "bond_order": 0.54, "charge": -0.63, "hydrogen_bonds_accepted": 0, "angle_from_the_leaving_atom": 172}, {"atoms": "Si6–F9", "group": "F", "length_ang": 1.674, "bond_order": 0.54, "charge": -0.63, "hydrogen_bonds_accepted": 0, "angle_from_the_leaving_atom": 92}, {"atoms": "Si6–O12", "group": "OH₂", "length_ang": 1.902, "bond_order": 0.39, "charge": -0.81, "hydrogen_bonds_accepted": 0, "angle_from_the_leaving_atom": 78}, {"atoms": "Si6–O13", "group": "OH", "length_ang": 1.733, "bond_order": 0.59, "charge": -0.9, "hydrogen_bonds_accepted": 1, "angle_from_the_leaving_atom": 88}], "other_changing_bonds": [{"atoms": "C5–H23", "length_ang": 1.435, "bond_order": 0.36}, {"atoms": "O12–H23", "length_ang": 1.207, "bond_order": 0.41}]}, "the products' complex"], "barrier_at_25_C_kJ_per_mol": {"ωB97M-V": 142.2, "PBE0-D3(BJ)": 138.6, "r²SCAN-D4": 128.7, "LC-ωPBE-D3(BJ)": 140.4, "ωB97M-V in C-PCM": 146.8}}, "net_reaction": {"about": "That bond's reaction with the neutral reagent, between separate molecules in the continuum with no explicit water, each at 1 mol/L but for water, which is pure. Against eight measured equilibria, ωB97M-V's net reactions are 28 kJ/mol (109%) too favourable for the four in which HF replaces a borate's OH, and 6 (47%) off on average for the rest.", "smiles": "O + O[Si](O)(O)C[Si](F)(F)F >> C[Si](O)(O)O + O[Si](F)(F)F", "free_energy_at_25_C_kJ_per_mol": {"ωB97M-V": -83.7, "PBE0-D3(BJ)": -78.6, "r²SCAN-D4": -87.8, "LC-ωPBE-D3(BJ)": -77.4, "CCSD(T)": -87.0, "ωB97M-V in C-PCM": -90.2}, "energy_without_thermal_terms_by_ωB97M-V_kJ_per_mol": -65.0}, "other_saddles_or_held_points": {"about": "These are the structures' own B3LYP-D4 energies, with no thermal terms, above the reactants' complex. None is on the paths above.", "list": [{"between": ["the products' complex", "an intermediate with the bond broken and a new group on the centre"], "is_a_saddle": true, "energy_kJ_per_mol": 118.8, "changing_bonds_ang": ["C–H 1.57", "O–H 1.14"]}, {"between": ["intermediate 2", "a side reaction's product"], "is_a_saddle": true, "energy_kJ_per_mol": 163.9, "changing_bonds_ang": ["O–Si 1.87", "C–Si 2.85"]}]}, "starts_in_the_search": 8042, "series": ["SiF₃ bound to a bridging C, in which what changes is the group that leaves", "SiF₃–CH₂Si(OH)₃ with each etchant"], "structures_ang": {"the separate cluster": ["O 1.701 0.950 0.247", "Si 0.102 0.918 0.600", "O -0.606 2.399 0.571", "O -0.046 0.372 2.138", "C -0.669 -0.225 -0.651", "Si 0.115 -1.838 -0.925", "F 0.416 -2.635 0.427", "F -0.776 -2.829 -1.806", "F 1.514 -1.746 -1.689", "H 2.300 1.510 0.765", "H -0.716 2.857 -0.277", "H -0.913 0.385 2.571", "H -0.707 0.291 -1.627", "H -1.715 -0.408 -0.345"], "the reactants' complex": ["O 0.154 -0.992 0.338", "Si -0.379 -0.311 -1.002", "O -1.742 -1.010 -1.637", "O 0.680 -0.372 -2.271", "C -0.803 1.509 -0.662", "Si 0.388 2.414 0.350", "F 0.161 4.002 0.385", "F 1.907 2.250 -0.130", "F 0.388 1.984 1.893", "O 2.656 -0.812 1.023", "O -1.634 -0.974 2.242", "O 3.335 -0.303 -1.560", "O -3.635 -1.158 0.385", "H 1.672 -0.909 0.791", "H -2.485 -1.104 -0.994", "H 1.644 -0.344 -2.053", "H -0.945 2.049 -1.614", "H -1.767 1.542 -0.122", "H 2.933 -1.682 1.345", "H -1.600 -0.104 2.666", "H -0.899 -0.960 1.544", "H 3.204 -0.524 -0.600", "H 3.814 -1.059 -1.931", "H -2.992 -1.106 1.139", "H -4.057 -2.026 0.473"], "saddle 1": ["O 0.347 -0.237 -1.252", "Si -0.656 -0.187 -0.015", "O -0.473 -1.567 0.962", "O -2.251 -0.104 -0.454", "C -0.389 1.196 1.206", "Si 1.162 1.488 2.215", "F 2.749 1.203 2.545", "F 0.643 1.898 3.719", "F 1.482 3.040 1.701", "O 2.371 0.908 -0.061", "O -0.329 -0.890 -3.662", "O -2.903 -1.207 -2.887", "O 1.034 -0.468 2.783", "H 3.043 0.242 0.145", "H -0.238 -2.395 0.516", "H -2.514 -0.496 -1.323", "H -0.603 2.138 0.675", "H -1.186 1.091 1.965", "H 1.683 0.430 -0.620", "H 1.881 -0.902 2.975", "H -3.468 -0.625 -3.418", "H -1.995 -1.123 -3.285", "H 0.119 -1.723 -3.872", "H 0.518 -1.061 2.160", "H -0.028 -0.649 -2.719"], "intermediate 1": ["O -0.032 2.521 2.442", "Si -0.190 0.917 2.049", "O -1.761 0.540 1.676", "O 0.143 0.230 3.519", "C 0.879 0.431 0.636", "Si 0.345 1.239 -1.033", "F -0.368 2.653 -0.361", "F 1.835 2.064 -1.230", "F -0.068 1.744 -2.622", "O -1.191 0.330 -0.994", "O 0.990 -2.776 -1.208", "O -1.538 -2.267 -0.428", "O 1.241 -0.270 -2.032", "H -0.088 3.081 1.649", "H -1.852 0.463 0.696", "H 0.044 -0.730 3.590", "H 0.830 -0.667 0.552", "H 1.926 0.685 0.867", "H -1.784 0.575 -1.718", "H -1.706 -2.308 0.525", "H 1.565 -2.947 -0.447", "H -1.422 -1.296 -0.627", "H 0.070 -2.717 -0.835", "H 0.982 -0.282 -2.967", "H 1.148 -1.213 -1.696"], "saddle 2": ["O -1.663 -0.759 2.938", "Si -0.716 0.074 1.862", "O -1.395 1.566 1.845", "O 0.802 0.143 2.483", "C -0.709 -0.699 0.171", "Si 0.075 -0.528 -1.835", "F -1.254 0.493 -2.202", "F 0.762 -0.194 -3.328", "F -0.800 -1.860 -2.347", "O -2.309 2.402 -0.560", "O 2.744 -0.975 0.995", "O 0.794 1.024 -1.006", "O 1.450 -1.456 -1.316", "H -1.320 -1.605 3.263", "H -1.717 1.919 0.975", "H 1.547 -0.240 1.944", "H -1.778 -0.740 -0.089", "H -0.350 -1.721 0.367", "H -1.927 1.762 -1.199", "H 2.308 -1.169 0.121", "H 3.458 -0.353 0.789", "H 1.736 0.924 -0.792", "H 0.158 0.383 -0.211", "H -1.950 3.263 -0.824", "H 2.054 -1.655 -2.045"], "the products' complex": ["O -0.635 -0.108 1.002", "Si 1.006 -0.319 0.844", "O 1.544 0.497 -0.486", "O 1.706 0.362 2.156", "C 1.426 -2.115 0.756", "Si -1.298 -0.730 -2.575", "F -1.150 -2.356 -3.088", "F -1.464 0.877 -2.088", "F -2.302 -0.449 -3.842", "O 0.352 -0.482 -2.757", "O -1.416 2.486 1.476", "O 1.034 2.950 2.611", "O -1.943 -1.216 -1.102", "H -1.195 -0.502 0.285", "H 1.173 0.210 -1.354", "H 1.525 1.321 2.339", "H 1.068 -2.652 1.649", "H 0.951 -2.568 -0.129", "H 0.837 -1.267 -3.054", "H -2.006 -2.177 -0.996", "H 1.525 3.571 2.050", "H 0.126 2.908 2.218", "H -2.151 2.493 2.108", "H 2.515 -2.262 0.672", "H -1.230 1.530 1.306"], "saddle 3": ["O 1.426 -0.358 -1.743", "Si 1.055 -0.797 -0.195", "O 1.988 -2.165 -0.031", "O -0.508 -1.038 0.067", "C 1.684 0.505 1.015", "Si 0.806 2.115 1.062", "F 0.478 2.839 2.467", "F -0.263 2.504 -0.089", "F 1.965 3.176 0.575", "O -1.437 -3.379 0.910", "O -2.275 -0.393 -1.776", "O -1.013 0.894 1.710", "O -0.449 1.333 -2.841", "H -1.352 -3.987 0.162", "H 1.946 -2.621 0.823", "H -0.946 0.066 1.123", "H 1.608 0.058 2.023", "H 2.752 0.699 0.821", "H -1.206 0.780 -2.519", "H 0.802 0.268 -2.187", "H -1.628 -0.662 -1.053", "H -0.939 0.576 2.623", "H -1.071 -2.510 0.573", "H -0.408 2.068 -2.208", "H -3.014 0.028 -1.312"], "intermediate 2": ["O 0.142 -0.479 1.499", "Si -1.328 -0.278 0.769", "O -2.507 -1.085 1.602", "O -1.694 1.318 0.884", "C -1.339 -0.960 -0.948", "Si -0.164 -0.197 -2.191", "F -1.224 1.095 -2.551", "F 1.042 -1.470 -1.939", "F -0.263 -0.706 -3.756", "O 1.776 1.644 2.109", "O 1.663 -2.445 0.487", "O 0.365 2.887 0.047", "O 1.018 0.943 -1.808", "H 0.705 -1.246 1.205", "H -2.642 -0.856 2.534", "H -1.002 1.962 0.576", "H -2.369 -0.830 -1.322", "H -1.151 -2.043 -0.865", "H 1.568 1.953 3.004", "H 1.483 -2.198 -0.448", "H 1.276 -3.327 0.595", "H 0.638 2.293 -0.690", "H 0.945 2.612 0.793", "H 1.194 0.858 1.968", "H 1.867 0.552 -1.552"], "saddle 4": ["O -1.556 -0.838 2.863", "Si -0.486 -0.046 1.874", "O -0.892 1.530 2.051", "O 1.029 -0.301 2.457", "C -0.619 -0.603 0.105", "Si 0.140 -0.302 -1.890", "F 1.371 -1.456 -1.537", "F 0.894 0.054 -3.345", "F -0.830 -1.526 -2.493", "O -1.616 2.768 -0.213", "O 2.730 -1.644 0.831", "O 1.182 0.938 -0.895", "O -1.051 0.939 -2.098", "H -1.367 -1.768 3.058", "H -1.167 2.026 1.231", "H 1.671 -0.797 1.885", "H -1.683 -0.441 -0.125", "H -0.428 -1.685 0.170", "H -1.433 2.099 -0.930", "H 2.274 -1.672 -0.036", "H 2.831 -2.572 1.094", "H 2.088 0.633 -0.717", "H 0.425 0.343 -0.166", "H -2.574 2.913 -0.240", "H -0.932 1.411 -2.935"]}, "run_times": ["search by a learned potential (OrbMol-v2) plus a model of solvation (25 atoms): 577 s on 32 vCPUs (Intel Xeon).", "convergence of saddles, with the descents to their ends, by B3LYP-D4 in C-PCM water, in PySCF, 8 runs (25 atoms): 89 to 1,232 s each on 8 vCPUs (AMD EPYC, Intel Xeon).", "relaxation of the lowest candidates by B3LYP-D4 in C-PCM water, in PySCF, 4 runs (25 atoms): 385 to 455 s each on 8 vCPUs (AMD EPYC, Intel Xeon).", "vibrations by B3LYP-D4 in C-PCM water, in PySCF, 10 runs (14 to 25 atoms): 194 to 1,237 s each on 16 vCPUs (AMD EPYC, Intel Xeon).", "def2-TZVPD single points in PySCF, in four functionals in SMD water, and in ωB97M-V also in C-PCM and a vacuum, 15 runs (3 to 25 atoms): 18 to 1,234 s each on 4 vCPUs (AMD EPYC).", "search by a learned potential (OrbMol-v2) plus a model of solvation, 3 runs (11 to 14 atoms): 84 to 298 s each on 16 vCPUs (AMD EPYC, Intel Xeon).", "relaxation of the lowest candidates by B3LYP-D4 in C-PCM water, in PySCF, 5 runs (3 to 14 atoms): 16 to 234 s each on 4 vCPUs (AMD EPYC).", "vibrations by B3LYP-D4 in C-PCM water, in PySCF, 4 runs (3 to 11 atoms): 7 to 157 s each on 4 vCPUs (AMD EPYC).", "search by a learned potential (OrbMol-v2) plus a model of solvation, 2 runs (3 to 6 atoms): 10 to 93 s each on 4 vCPUs (AMD EPYC)."]}